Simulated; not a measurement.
{"formula": "BiZnF5", "space_group": "P2_1/c", "property": "spin–orbit splittings at the band edges", "method": {"name": "r²SCAN with spin–orbit coupling", "program": "dft", "known_error": "In our tests on 11 semiconductors with no atom heavier than tellurium, r²SCAN's split-off energies were typically 5% under the measured ones (in Carrier and Wei, arXiv:cond-mat/0403409), while its gaps are usually too narrow, and its spin splittings have had only one test against measurement (Sakano et al., arXiv:1205.3005)."}, "notes": ["The bands, and so the gap, were made self-consistent with spin–orbit coupling, with no atom moved.", "The crystal has an inversion, which with time reversal keeps every level twofold, so no band's spins are split.", "Coordinates of k are in the reciprocal axes of the conventional cell.", "The remaining notes are on the crystal's structure and ground state.", "Without spin–orbit coupling, the gap in r²SCAN of a compound of Pb, Bi or Po can be far wider than the real one, as it is in PbTe and Bi₂Te₃.", "With spin–orbit coupling a gap in r²SCAN is usually too narrow, so it needn't be nearer the real one than the gap without."], "values": {"r²SCAN_gap_without_the_coupling_eV": 4.76, "r²SCAN_gap_with_the_coupling_eV": 4.34, "valence_top_at": "zone-boundary point k = (0.5, 0, 0)", "conduction_bottom_at": "Γ", "valence_spin_splitting_meV": 0, "valence_spin_splitting_coefficient_α_eV_Å": 0, "conduction_spin_splitting_meV": 0, "conduction_spin_splitting_coefficient_α_eV_Å": 0}, "structure": {"cell": {"a": 4.919, "b": 9.944, "c": 8.16, "beta": 94.99}, "sites": [["Bi", "4e", 0.0475, 0.2428, 0.4013], ["Zn", "4e", 0.4491, 0.5096, 0.3001], ["F", "4e", 0.1291, 0.6321, 0.33], ["F", "4e", 0.2317, 0.1543, 0.6974], ["F", "4e", 0.228, 0.6039, 0.7029], ["F", "4e", 0.3401, 0.1038, 1.0011], ["F", "4e", 0.4475, 0.1287, 0.3755]], "relaxed_in": "r²SCAN", "starting_structure": "a calculated one from the Alexandria database"}, "ground_state": {"method": "r²SCAN", "program": "dft", "energy_above_hull_meV_per_atom": 63, "magnetic_order": "none"}, "notes_on_the_results": {"notes": ["Without the coupling, neither edge is a threefold level that lies clear of the other bands, so no split-off energy is given."]}, "run_times": {"this_property": ["r²SCAN+SOC single point with band energies (28 atoms, 36 k-points, with a search for the band edges over many further k-points): 37 s on 16 vCPUs (Intel Xeon)."]}}